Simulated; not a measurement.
{"formula": "CeTeCl", "space_group": "Pnma", "property": "surface energy and band edges", "of": {"face": "(1 0 0)", "termination": "Ce, with Cl at 0.81 Å beneath it as cut"}, "method": {"name": "r²SCAN+rVV10 on a slab", "program": "dft"}, "notes": ["The cut parts a slightly buckled plane of atoms, and a face that ends in the whole plane can have very different values.", "The cut breaks 14.4 Ce–Te (3.27 to 3.32 Å) and 4.8 Ce–Cl (3.06 Å) bonds per nm², for the two new faces together.", "The slab is bare and stoichiometric. A learned potential (PET-OMat) chose its cut and starting positions, from which r²SCAN+rVV10 relaxed it.", "The values leave out spin–orbit coupling.", "The remaining notes are on the crystal's structure and ground state.", "r²SCAN leaves the 4f electron of trivalent Ce at the Fermi level, which can make an insulator a metal. A partly filled 4f shell has several states in r²SCAN, and a calculation can end in one that is up to 0.1 eV per atom above the lowest.", "With spin–orbit coupling a gap in r²SCAN+rVV10 is usually too narrow, so it needn't be nearer the real one than the gap without.", "r²SCAN+rVV10 can choose the wrong magnetic order, or give one to a crystal that really has none."], "caution": "Some of these results are doubtful; see the notes after them.", "structure": {"cell": {"a": 7.911, "b": 4.468, "c": 9.347}, "sites": [["Ce", "4c", 0.238, 0.25, 0.1316], ["Te", "4c", 0.4626, 0.25, 0.8318], ["Cl", "4c", 0.3645, 0.25, 0.4408]], "relaxed_in": "r²SCAN+rVV10", "starting_structure": "a calculated one from the Materials Project", "slab": {"atoms": 48, "thickness_A": 15.8, "surface_cell": {"a": 8.94, "b": 9.35, "gamma": 90.0}}}, "values": {"surface_energy_J_per_m2": null, "ionisation_energy_eV": null, "electron_affinity_eV": null}, "ground_state": {"method": "r²SCAN+rVV10", "program": "dft", "energy_above_hull_meV_per_atom": 0, "magnetic_order": "antiferromagnetic", "kind_of_order_is_decided_in_this_method": false}, "notes_on_the_results": {"notes": ["Those differ slightly, which adds to the error of any difference between the runs, and can by itself fail a check.", "The slab, or the cell that it's set against, may not have kept the crystal's state of spins and orbitals. So its figures are unreliable, and none is given as a value.", "The remaining notes are on the crystal's structure and ground state.", "The magnetic order is undecided, since the states that were compared may fill their orbitals differently.", "The ground state's band edges weren't searched for again with spin–orbit coupling, so its gap with that may be too wide.", "Beside the open 4f shell of trivalent Ce, the gap in r²SCAN+rVV10 usually opens at the 4f levels, and one of this size was typically a third of HSE06's in our tests."], "on_the_method": {"known_error": "None applies, since it gives no value."}}, "run_times": {"this_property": ["The learned potential PET-OMat, first guess at the structure, which DFT may not use (24 atoms): 9 s on 4 vCPUs (AMD EPYC).", "The learned potential PET-OMat, screening and relaxations of candidate slabs, 4 runs: from 62 s (at most 96 atoms, 1 face) to 3.4 min (at most 96 atoms, 12 faces) on 16 vCPUs, summing to 6.8 min.", "r²SCAN+rVV10 relaxation in a fixed cell, 8 runs (spin-polarised, cell with vacuum): from 2.6 min (48 atoms, 6 k-points, 6 steps) to 8.9 min (72 atoms, 9 k-points, 4 steps) on 16 vCPUs (AMD EPYC), summing to 38 min.", "r²SCAN+rVV10 single point, 12 runs (spin-polarised, cell with vacuum): from 76 s (48 atoms, 4 k-points) to 10 min (72 atoms, 16 k-points) on 16 vCPUs, summing to 48 min.", "r²SCAN+rVV10 single point, 3 runs (24 atoms, spin-polarised): from 15 min (60 k-points) to 41 min (4×4×4 k-mesh) on 16 vCPUs (AMD EPYC), summing to 79 min.", "r²SCAN+rVV10 single point (48 atoms, 12 k-points, spin-polarised, cell with vacuum): 2.2 h on 32 vCPUs (Intel Xeon).", "r²SCAN+rVV10 single point with band energies, 4 runs (72 atoms, spin-polarised, cell with vacuum): from 6.0 min (12 k-points, bands at 17 k-points) to 9.8 min (16 k-points, bands at 20 k-points) on 16 vCPUs (AMD EPYC), summing to 29 min.", "HSE06 single point, 2 runs (24 atoms, 16 k-points, spin-polarised): 24 to 30 min each on 32 vCPUs (AMD EPYC).", "PBEsol+U single point, with its SCF unconverged (24 atoms, 4 k-points, spin-polarised): 13 min on 4 vCPUs (AMD EPYC).", "PBEsol+U single point, 2 runs (24 atoms, 4 k-points, spin-polarised): 51 s to 19 min each on 4 vCPUs (AMD EPYC).", "PBEsol+U search for the lowest filling of the orbitals (24 atoms, 4 k-points, spin-polarised, light settings): 2.8 min on 4 vCPUs (AMD EPYC).", "r²SCAN+rVV10 single point with band energies, 2 runs (24 atoms, bands at 1 k-point, spin-polarised): 9.7 min (16 k-points) and 11 min (36 k-points) on 16 vCPUs (AMD EPYC).", "HSE06 single point, with its SCF unconverged, 8 runs (48 atoms, spin-polarised, cell with vacuum): from 32 min (6 k-points) to 50 min (4 k-points) on 32 vCPUs, summing to 5.5 h.", "r²SCAN+rVV10 relaxation in a fixed cell, with its SCF unconverged (48 atoms, 9 k-points, spin-polarised, cell with vacuum): 33 min on 16 vCPUs (AMD EPYC).", "r²SCAN+rVV10 relaxation in a fixed cell (48 atoms, 9 k-points, spin-polarised, cell with vacuum, 5 steps): 1.8 h on 32 vCPUs (AMD EPYC).", "r²SCAN+rVV10 single point, with its SCF unconverged (48 atoms, 12 k-points, spin-polarised, cell with vacuum): 48 min on 16 vCPUs (AMD EPYC).", "Together these used 419 vCPU-hours.", "These runs were for 5 cuts of its faces together."]}}